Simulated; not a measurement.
{"formula": "YRhNpO6", "space_group": "P-31c", "property": "orbital make-up of the electronic states", "method": {"name": "r²SCAN+U (U = 1 eV on Np), with Löwdin's projections of the states", "program": "dft", "known_error": "We haven't tested it with a U on an f shell, and without a U another choice of orbitals often changes a share by 10 to 60% of itself, and typically moves a centre by 0.1 eV, or by 0.3 for an early metal's d and 0.7 for a metal's p."}, "notes": ["The DFT code projects the states on free atoms' orbitals, made orthogonal by Löwdin's method, and our own script averages over energy, so counts and shares are approximate.", "A shell's centre is the mean energy of the middle 80% of its filled states, over all its element's atoms, and its marks are the means around their 10% and 90% points. Its count includes its share of the bonds, so a formally empty shell has one too.", "What a shell has below the lowest energy that is counted, as in the 2s bands of N, O and F, is left out, so its count can be short.", "Energies are from the valence-band top, and states are counted down to −12 eV. A shell may have gaps between its marks, so its centre is a mean and needn't be a level. Weight in a distant band can pull a mark far out, and the centre too.", "The U lowers the filled states of the shell that it acts on and raises the empty ones, so these figures depend on its size.", "In reality the 5f states of Np are much changed by spin–orbit coupling and by correlation, which are left out, so their figures are only a rough guide.", "The shares of the highest filled and the lowest empty state are means over any states that are degenerate with them. Those within 0.3 eV can differ, since a flatter band nearby can outweigh that state.", "The rest of the states lies in shells that aren't named, such as most elements' outer s, or in no orbital, as between the atoms. Most metals' empty p shells aren't projected on, so their neighbours' counts and shares take in part of that weight.", "The d shells of Y and Np are wide enough to take in part of the neighbours' states, so their weight in the filled states can be too high.", "The remaining notes are on the crystal's structure and ground state.", "The ground state's moments on neptunium are the spins alone, without the orbital moments that spin–orbit coupling brings. The real moments on neptunium, and their order, may be quite different, or they may vanish.", "r²SCAN+U can choose the wrong magnetic order, or give one to a crystal that really has none."], "caution": "The crystal's structure or ground state is in some doubt; see the notes after the results.", "values": {"filled_shells": {"Y 4d": {"electrons_per_atom": 1.0, "centre_eV": -3.83, "lower_mark_eV": -5.5, "upper_mark_eV": -1.1}, "Rh 4d": {"electrons_per_atom": 7.2, "centre_eV": -2.5, "lower_mark_eV": -5.5, "upper_mark_eV": -0.2}, "Np 6d": {"electrons_per_atom": 1.6, "centre_eV": -4.57, "lower_mark_eV": -5.7, "upper_mark_eV": -2.4}, "Np 5f": {"electrons_per_atom": 3.6, "centre_eV": -2.15, "lower_mark_eV": -4.2, "upper_mark_eV": -0.6}, "O 2p": {"electrons_per_atom": 4.7, "centre_eV": -3.42, "lower_mark_eV": -5.4, "upper_mark_eV": -1.3}}, "shares_within_0.3_eV_of_the_valence_band_top_percent": {"Rh 4d": 53, "O 2p": 37, "Np 5f": 6, "Y 4d": 1, "Np 6d": 1, "the rest": 2}, "shares_within_0.3_eV_of_the_conduction_band_bottom_percent": {"Np 5f": 78, "O 2p": 11, "Rh 4d": 8, "Y 4d": 1, "the rest": 1}, "shares_of_the_highest_filled_state_percent": {"Rh 4d": 45, "O 2p": 45, "Np 5f": 6, "Np 6d": 1, "the rest": 2}, "shares_of_the_lowest_empty_state_percent": {"Np 5f": 76, "Rh 4d": 11, "O 2p": 8, "Y 4d": 3, "the rest": 1}}, "structure": {"cell": {"a": 5.226, "c": 10.115}, "sites": [["Y", "2b", 0, 0, 0], ["Rh", "2c", "1/3", "2/3", 0.25], ["Np", "2d", "2/3", "1/3", 0.25], ["O", "12i", 0.0079, 0.3505, 0.1366]], "relaxed_in": "r²SCAN+U (U = 1 eV on Np)", "starting_structure": "a calculated one from the Alexandria database"}, "ground_state": {"method": "r²SCAN+U", "program": "dft", "energy_above_hull_meV_per_atom": 51, "magnetic_order": "antiferromagnetic", "kind_of_order_is_decided_in_this_method": false}, "notes_on_the_results": {"notes": ["The remaining notes are on the crystal's structure and ground state.", "The magnetic order is undecided, since the lowest states are too close to rank with confidence.", "The electrons with a U may settle in several states, and this is the lowest that a search found in this cell."]}, "run_times": {"this_property": ["r²SCAN+U single point with density of states (18 atoms, 108 k-points, 864-point k-mesh for the density of states, spin-polarised): 2.5 min on 16 vCPUs (Intel Xeon)."]}}